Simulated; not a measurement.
{"formula": "Tl2CuAsO4", "space_group": "P2_1", "property": "electronic permittivity and Born charges", "method": {"name": "HSE06 perturbation theory, with the ions held, on the structure from r²SCAN", "program": "dft", "known_error": "In our tests of HSE06 on 19 crystals without moments, the electronic permittivity was typically 2% from the measured one, and at worst 35% too low."}, "notes": ["The indices and the reflectance, at normal incidence, hold well below the gap and above the vibrations, and the polarisability is by Clausius and Mossotti's relation. A single permittivity is a mean over directions, and the single index and the reflectance follow from the mean electronic permittivity. The principal indices are listed lowest first, and the birefringence is their spread.", "Tensors have x along a and y in the plane of a and b, and a Born tensor is that of the atom at its site's listed position, with a row for each direction of the field. An element's sites are numbered in the structure's order.", "The structure's stability wasn't tested in HSE06.", "The values leave out spin–orbit coupling.", "The remaining notes are on the crystal's structure and ground state.", "r²SCAN binds monovalent Cu in oxides too weakly against divalent Cu and the metal, by about 0.1 eV for each Cu atom in our test against measurement. So it makes Cu₂O unstable against CuO and Cu, though the real one is stable.", "r²SCAN puts Cu's and Ag's filled d levels too high, so such a compound's gap is typically 0.8 to 1.5 eV too narrow, and can close.", "With spin–orbit coupling a gap in r²SCAN is usually too narrow, so it needn't be nearer the real one than the gap without."], "caution": "The crystal's structure or ground state is in some doubt; see the notes after the results.", "structure": {"cell": {"a": 6.283, "b": 5.243, "c": 8.672, "beta": 98.08}, "sites": [["Tl", "2a", 0.1749, -0.0332, 0.1708], ["Tl", "2a", 0.2778, 0.5, 0.5023], ["Cu", "2a", 0.4001, 0.3792, 0.9934], ["As", "2a", 0.2153, 1.003, 0.7658], ["O", "2a", 0.0415, 0.8876, 0.8799], ["O", "2a", 0.1301, 0.959, 0.5751], ["O", "2a", 0.2384, 0.3286, 0.7997], ["O", "2a", 0.5323, 0.3781, 0.1952]], "relaxed_in": "r²SCAN", "starting_structure": "a calculated one from the Materials Project"}, "values": {"electronic_permittivity": 4.38, "refractive_index": 2.09, "principal_refractive_indices": [2.066, 2.103, 2.113], "birefringence": 0.047, "reflectance_below_the_gap": 0.125, "electronic_polarisability_Å3_per_formula_unit": 17.9, "electronic_permittivity_tensor": [[4.38, 0, -0.07], [0, 4.46, 0], [-0.07, 0, 4.3]], "born_charges_e": [{"site": "Tl1", "mean": 1.88, "tensor": [[2.19, -0.06, 0.19], [0.07, 1.81, 0.05], [0.03, 0.04, 1.64]]}, {"site": "Tl2", "mean": 1.84, "tensor": [[1.94, -0.06, -0.11], [0.06, 1.78, -0.05], [0.04, 0.09, 1.81]]}, {"site": "Cu", "mean": 0.74, "tensor": [[0.57, -0.06, 0.5], [-0.05, 0.52, 0.14], [0.36, 0.09, 1.15]]}, {"site": "As", "mean": 3.51, "tensor": [[3.31, 0, 0.11], [0, 3.48, -0.01], [0.01, -0.11, 3.75]]}, {"site": "O1", "mean": -2.09, "tensor": [[-2.02, -0.65, 0.14], [-0.6, -1.96, 0.1], [0.25, 0.1, -2.29]]}, {"site": "O2", "mean": -2.12, "tensor": [[-2.08, 0.2, -0.33], [0.23, -1.9, -0.17], [-0.39, -0.25, -2.39]]}, {"site": "O3", "mean": -1.97, "tensor": [[-1.87, 0.02, -0.15], [0.05, -2.18, 0.05], [0.06, 0.02, -1.87]]}, {"site": "O4", "mean": -1.79, "tensor": [[-2.05, -0.41, -0.34], [-0.45, -1.54, -0.14], [-0.36, -0.09, -1.78]]}]}, "ground_state": {"method": "r²SCAN", "program": "dft", "energy_above_hull_meV_per_atom": 29, "magnetic_order": "none"}, "notes_on_the_results": {"notes": ["The remaining notes are on the crystal's structure and ground state.", "The crystal's relaxation moved far from the starting structure.", "Another structure of this formula, one from the Materials Project in space group P2_1/c, lies 11 meV per atom below the crystal."]}, "run_times": {"this_property": ["HSE06 single point (16 atoms, 18 k-points): 20 s on 16 vCPUs (Intel Xeon).", "HSE06 DFPT permittivity and Born charges with their ground state (16 atoms, 18 k-points, further k-points of its own for the field's response): 76 s on 16 vCPUs (AMD EPYC).", "Together these used 26 vCPU-minutes."]}}